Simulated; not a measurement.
{"material": "amorphous Ge₂₈Se₃₇S₃₅", "family": "infrared chalcogenide glasses", "design": {"base": "Se", "second": "Ge", "second_percent": 28, "third": "S", "third_percent": 35, "fourth": null, "fourth_percent": 0}, "nominal_atomic_percent": {"Ge": 28.0, "S": 35.0, "Se": 37.0}, "method": "One cell of this glass, which learned potentials quenched from the melt and DFT then relaxed. One cell's values scatter about the glass's. The melts were cooled under a load, which was chosen to bring six trial glasses near their measured densities. So fast a quench leaves more disorder than a real glass has, and the composition may really crystallise or unmix. VASP then calculated the cells in r²SCAN+rVV10 at one k-point, without spin. A cell counts as relaxed if no force is over 0.15 eV/Å. A learned potential proposes how the ions follow a strain or a field, and directions in which it slides are pinned. That can leave one cell's modulus a fifth too high. The moduli are Voigt's averages, an upper bound. Neighbours are counted within 0.4 Å of the sum of their covalent radii but not across four-membered rings, and their means are over the atoms. The mean bond length averages each kind of bond's median. The formation energy is from the elements' crystals and molecules, whose runs had their own cutoff and k-meshes, with no correction. The electrons' responses are plain r²SCAN's. The spectrum is of independent electrons on a finer mesh, with the empty bands raised by HSE06's shift. Tauc's line is fitted where α is 100,000 to 400,000 per cm. The index is at 1550 nm, from that spectrum alone. The index leaves out the defects' absorption, below the Tauc gap or under 0.25 eV in r²SCAN. A nearly gapless cell's index can be a fifth from the others'.", "check_against_measurements": {"summary": "Against measurements on chalcogenide films and glasses, this method's mean error, and its root-mean-square error in a change, were: density 3% low and 4% (32 cases, and 1 with no value); Young's modulus 14% low and 20% (32 cases); index 7% high and 11% (18 cases); dielectric constant κ 4% high and 24% (8 cases, and 2 with no value); Tauc gap 22% low and 29% (27 cases). Over amorphous materials of all sorts, they were 1% high and 2% for 50 bond lengths, and 1% high and 13% for 53 coordination numbers. Between like materials the Tauc gap did no better than predicting no change. There were too few cases to judge dielectric constant κ. No formation energy or thermal conductivity was compared.", "properties": {"density": {"bar": "met", "least_change_taken_as_resolved": "10%"}, "Young's modulus": {"bar": "missed, with an error in a change of 20%, against a bar of 13% and 44% for predicting no change", "least_change_taken_as_resolved": "22%"}, "refractive index": {"bar": "missed, with an error in a change of 11%, against a bar of 3.5% and 22% for predicting no change", "least_change_taken_as_resolved": "13%"}, "mean bond length": {"bar": "missed, with an error in a change of 2.7% among films, against a bar of 2% and 22% for predicting no change", "least_change_taken_as_resolved": "4%"}, "mean coordination number": {"bar": "missed, with an error in a change of 13% (15% among films), against a bar of 10% and 69% for predicting no change", "least_change_taken_as_resolved": "17%"}}, "failed": {"Tauc gap, between like materials": "an error in a change of 29%, against a bar of 9% and 24% for predicting no change"}}, "atoms_in_the_cell": {"Ge": 28, "S": 35, "Se": 37}, "density_g_per_cm3": 3.444, "youngs_modulus_gpa": 12.357, "mean_coordination": 2.54, "mean_bond_length_angstrom": 2.299, "formation_energy_ev_per_atom": -0.194, "static_dielectric_constant": 6.589, "refractive_index": 2.26, "tauc_gap_ev": 2.079, "bulk_modulus_gpa": 10.69, "shear_modulus_gpa": 4.726, "electronic_dielectric_constant": 5.142, "hse06_gap_between_levels_at_gamma_ev": 1.507, "failures": [], "structure_from_the_learned_potential": {"cubic_cell_side_angstrom": 14.321, "positions_angstrom": {"Ge": [[7.541, 12.934, 11.924], [1.111, 10.821, 8.981], [12.404, 6.021, 1.279], [13.237, 6.319, 10.77], [10.648, 13.744, 4.611], [14.05, 0.772, 12.834], [5.934, 11.005, 6.714], [12.816, 2.544, 10.159], [6.752, 12.959, 8.622], [7.585, 1.223, 13.628], [10.959, 6.906, 4.027], [3.376, 7.022, 2.717], [6.276, 5.509, 0.949], [7.687, 3.927, 7.362], [1.605, 5.473, 0.967], [4.382, 14.005, 6.338], [1.101, 11.984, 12.143], [10.527, 1.251, 12.452], [1.434, 13.211, 0.976], [2.524, 0.873, 3.756], [5.068, 4.701, 9.132], [1.899, 5.771, 8.763], [11.326, 8.561, 10.961], [9.244, 7.479, 0.803], [9.131, 9.815, 12.373], [9.933, 2.194, 6.93], [13.556, 0.159, 3.395], [1.205, 8.842, 6.719]], "S": [[8.567, 2.36, 8.675], [2.014, 11.408, 14.096], [8.473, 9.123, 7.353], [3.955, 6.615, 8.913], [11.555, 1.138, 3.531], [8.822, 2.698, 12.502], [5.336, 5.964, 2.923], [5.857, 10.95, 8.962], [12.005, 11.984, 4.655], [13.327, 2.381, 7.982], [4.368, 2.128, 3.907], [7.496, 12.61, 6.552], [5.585, 0.624, 4.636], [11.967, 5.069, 3.264], [13.931, 10.28, 7.42], [12.761, 7.716, 12.457], [10.175, 8.93, 6.354], [9.235, 7.835, 11.372], [8.438, 11.273, 3.732], [0.581, 10.127, 11.04], [8.712, 3.37, 5.451], [13.943, 4.888, 0.107], [0.413, 2.031, 11.131], [11.306, 0.87, 10.423], [5.501, 3.86, 7.101], [4.088, 11.839, 5.827], [1.114, 6.142, 10.838], [2.926, 13.281, 2.633], [7.213, 7.253, 14.22], [6.409, 12.531, 1.219], [13.454, 13.024, 12.301], [10.623, 6.848, 6.225], [10.525, 5.808, 0.059], [8.468, 13.387, 9.97], [2.611, 13.092, 10.93]], "Se": [[2.174, 3.418, 8.48], [6.655, 8.871, 6.0], [4.833, 4.921, 13.467], [2.889, 9.444, 8.248], [3.639, 3.24, 10.309], [2.588, 7.594, 0.556], [12.2, 1.754, 14.014], [11.743, 4.449, 10.991], [8.82, 7.357, 3.13], [6.93, 10.71, 12.29], [13.509, 12.938, 1.592], [3.759, 8.878, 4.136], [9.935, 9.685, 0.277], [10.405, 14.22, 6.902], [1.401, 13.171, 9.082], [11.846, 3.599, 6.933], [1.742, 0.851, 14.027], [6.753, 1.939, 1.394], [7.953, 3.925, 1.644], [12.625, 8.573, 3.834], [9.278, 13.659, 13.528], [6.805, 10.782, 2.237], [8.766, 13.369, 3.175], [0.603, 2.071, 3.152], [0.635, 6.511, 6.885], [2.166, 0.466, 6.066], [1.552, 9.558, 4.475], [3.103, 3.752, 0.167], [12.3, 7.644, 9.043], [5.08, 0.3, 8.531], [13.03, 8.309, 1.538], [10.882, 10.879, 11.15], [7.044, 5.208, 10.32], [8.204, 5.985, 8.417], [5.823, 0.145, 12.47], [1.61, 5.56, 3.342], [13.828, 13.107, 5.339]]}}, "structure_relaxed_by_dft": {"cubic_cell_side_angstrom": 14.31, "positions_angstrom": {"Ge": [[7.295, 12.807, 12.128], [1.216, 10.806, 9.007], [12.344, 5.994, 1.184], [13.214, 6.321, 10.752], [10.706, 13.76, 4.69], [13.982, 0.792, 12.849], [6.057, 11.061, 6.751], [12.811, 2.596, 10.192], [6.777, 12.959, 8.786], [7.443, 1.216, 13.626], [10.942, 6.928, 3.952], [3.352, 7.033, 2.705], [6.28, 5.596, 0.866], [7.608, 3.721, 7.327], [1.582, 5.489, 0.918], [4.444, 14.021, 6.398], [1.163, 12.049, 12.15], [10.434, 0.813, 12.41], [1.516, 13.298, 0.99], [2.6, 0.914, 3.793], [5.038, 4.59, 9.113], [1.899, 5.741, 8.748], [11.21, 8.505, 10.769], [9.306, 7.559, 0.658], [8.967, 9.742, 12.114], [9.952, 2.092, 7.039], [13.611, 0.152, 3.424], [1.216, 8.83, 6.727]], "S": [[8.456, 2.178, 8.692], [2.162, 11.524, 14.087], [8.508, 9.039, 7.423], [3.976, 6.548, 8.869], [11.632, 1.168, 3.599], [8.819, 2.491, 12.499], [5.327, 5.969, 2.857], [5.869, 10.926, 8.997], [12.035, 11.963, 4.597], [13.372, 2.77, 8.013], [4.423, 2.202, 4.013], [7.612, 12.677, 6.734], [5.641, 0.699, 4.71], [11.842, 5.039, 3.154], [13.951, 10.265, 7.504], [12.681, 7.825, 12.335], [10.197, 8.887, 6.383], [9.129, 7.715, 11.204], [8.205, 11.517, 4.033], [0.786, 10.118, 11.095], [8.706, 3.141, 5.457], [13.924, 4.872, 0.032], [0.43, 1.991, 11.123], [11.323, 0.939, 10.279], [5.408, 3.711, 7.079], [4.234, 11.866, 5.79], [1.12, 6.22, 10.803], [3.058, 13.355, 2.619], [7.212, 7.385, 14.177], [6.674, 12.643, 1.127], [13.464, 12.986, 12.313], [10.565, 6.816, 6.152], [10.482, 5.799, 14.242], [8.384, 13.38, 10.274], [2.62, 13.213, 10.911]], "Se": [[2.125, 3.365, 8.514], [6.731, 8.918, 6.022], [4.815, 5.043, 13.381], [2.955, 9.403, 8.203], [3.596, 3.183, 10.339], [2.551, 7.636, 0.549], [12.113, 1.733, 13.92], [11.801, 4.466, 11.206], [8.895, 7.595, 2.986], [6.722, 10.536, 12.267], [13.599, 12.911, 1.623], [3.75, 8.859, 4.162], [10.093, 9.677, 14.212], [10.688, 14.182, 7.01], [1.434, 13.166, 9.057], [11.641, 3.762, 7.121], [1.719, 0.95, 14.027], [6.572, 2.064, 1.346], [7.911, 3.968, 1.543], [12.74, 8.448, 3.824], [8.794, 13.423, 13.929], [7.172, 10.844, 2.082], [8.715, 13.588, 3.437], [0.655, 2.09, 3.207], [0.685, 6.486, 6.829], [2.203, 0.417, 6.09], [1.585, 9.639, 4.506], [3.125, 3.809, 0.093], [12.252, 7.502, 8.923], [5.057, 0.277, 8.638], [12.866, 8.317, 1.489], [10.581, 10.803, 10.703], [7.05, 5.014, 10.276], [8.165, 5.804, 8.354], [5.595, 0.089, 12.549], [1.586, 5.546, 3.3], [13.883, 13.007, 5.311]]}}, "run_times": ["melt and quench on a learned NEP in LAMMPS, and an anneal on PET-MAD-S 1.6, 6 runs (100 atoms): 1,308 to 1,628 s each on 4 vCPUs (AMD EPYC).", "r²SCAN+rVV10 relaxation in VASP, 6 runs (100 atoms): 267 to 1,390 s each on 16 vCPUs (AMD EPYC).", "r²SCAN response to a field in VASP, 4 runs (100 atoms): 1,048 to 2,773 s each on 16 vCPUs (AMD EPYC, Intel Xeon).", "r²SCAN+rVV10 force constants in VASP, 4 runs (100 atoms): 633 to 1,291 s each on 16 vCPUs (AMD EPYC).", "r²SCAN+rVV10 elastic constants in VASP, 6 runs (100 atoms): 1,061 to 2,348 s each on 16 vCPUs (AMD EPYC, Intel Xeon).", "HSE06 levels in VASP, 4 runs (100 atoms): 160 to 368 s each on 16 vCPUs (AMD EPYC, Intel Xeon).", "r²SCAN optical spectrum in VASP, 4 runs (100 atoms): 595 to 982 s each on 16 vCPUs (AMD EPYC, Intel Xeon)."]}